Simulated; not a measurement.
{"formula": "Sc4RuCu2In", "space_group": "R-3m", "property": "Bader charges", "method": {"name": "r²SCAN, with Bader's analysis of the density", "program": "our DFT code", "known_error": "In our tests on over 100 crystals, our DFT code's and VASP's mean charges of an element differed by 0.01 e in the median, and by about 0.3 e at most, in perchlorates, where our DFT code's match a calculation with all the electrons."}, "notes": ["A Bader charge is not an oxidation state: in a salt it's usually smaller, and in an alloy it also counts how the atoms share the space.", "Our own script averages the atoms' charges, and gives any maximum of the density on a bond between two like atoms of a non-metal or metalloid to those atoms.", "Electrons between the atoms, as in an electride, count as an atom's unless the density has a maximum there."], "structure": {"cell": {"a": 4.68, "c": 22.999}, "sites": [["Sc", "6c", 0, 0, 0.1151], ["Sc", "6c", 0, 0, 0.3679], ["Ru", "3a", 0, 0, 0], ["Cu", "6c", 0, 0, 0.2465], ["In", "3b", 0, 0, 0.5]], "relaxed_in": "r²SCAN", "starting_structure": "a calculated one from the Alexandria database"}, "values": {"mean_charges_e": {"Sc": 1.47, "Ru": -2.23, "Cu": -1.14, "In": -1.35}, "mean_basin_volumes_Å3": {"Sc": 11.5, "Ru": 28.2, "Cu": 21.1, "In": 28.8}}, "ground_state": {"method": "r²SCAN", "program": "our DFT code", "energy_above_hull_meV_per_atom": 30, "magnetic_order": "none"}, "run_times": {"this_property": ["Our DFT code, r²SCAN single point with Bader charges (8 atoms, 784 k-points): 24 s on 4 vCPUs (AMD EPYC)."]}}